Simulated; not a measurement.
{"formula": "Cs2AgF4", "space_group": "Cmce", "property": "the band gap in LAK, TASK, mTASK or HLE17, semilocal stand-ins for a hybrid", "method": {"name": "a meta-GGA made for gaps, starting from the crystal as relaxed in r²SCAN", "program": "VASP 6.6.1", "settings": {"functional": "mTASK"}, "run_in": "mTASK", "in_general": "Each meta-GGA is self-consistent on the ground state's structure and magnetic order, without spin–orbit coupling. In our tests against measured gaps, mean errors for s–p semiconductors and wide-gap insulators were: TASK +0.1 and −0.5 eV, mTASK +0.4 and +0.5, LAK −0.2 and −2.4, HLE17 −0.3 and −1.7, and r²SCAN −0.6 and −2.5. All were low for oxides with empty d shells, and TASK averaged −0.7 in oxides and fluorides. VASP gives the levels, and our own scripts find the band edges. Any check in GPAW calls Libxc through a wrapper of our own for LAK and HLE17, and makes some of its PAW files afresh.", "caveats": ["An early structure has it in I4/mmm. This is the accepted orthorhombic one, with long and short Ag–F bonds in each layer."]}, "structure": {"cell": {"a": 14.309, "b": 6.45, "c": 6.45}, "sites": [["Cs", "8d", 0.3571, 0, 0], ["Ag", "4a", 0, 0, 0], ["F", "8d", 0.1491, 0, 0], ["F", "8f", 0, 0.2307, 0.2307]], "relaxed_in": "r²SCAN", "starting_structure": "a calculated one from the Materials Project"}, "values": {"band_gap_in_mTASK_in_eV": 0.93, "excess_of_the_least_direct_gap_over_the_band_gap_in_mTASK_in_eV": 0.54}, "notes_on_the_results": {"notes": ["Band gap in mTASK, by VASP, on the structure and in the magnetic order that r²SCAN gave: 0.93 eV, from the top of the valence bands at Γ in the majority spin to the bottom of the conduction bands at the zone-boundary point k = (1, 0, 0.5) in the other. The least direct gap within one spin is 1.47 eV, at a point near k = (0.01, 0.21, 0.21). Here k is in the reciprocal axes of the conventional cell.", "Band gap in r²SCAN itself, by our DFT code in the ground state: 0.76 eV, from the top of the valence bands at Γ in the majority spin to the bottom of the conduction bands at the zone-boundary point k = (1, 0, 0.5) in the other.", "Moments within atomic spheres in mTASK: Ag 0.58 μB (r²SCAN has 0.56)."]}, "run_times": {"this_calculation": ["VASP, mTASK ground state and band-edge search, including its r²SCAN start (14 atoms, 64 k-points, spin-polarised): 24 min on 16 vCPUs (AMD EPYC)."]}}